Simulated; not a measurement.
{"formula": "MgZn2CrN4", "space_group": "Pmn2_1", "property": "piezoelectric response", "method": {"name": "r²SCAN, from the Berry phases and stresses of strained cells, the Born charges and the vibrations at Γ, at 0 K", "program": "dft", "known_error": "In our tests of r²SCAN on three crystals like wurtzite, d₃₃ was 2 to 20% from the measured one, and a soft crystal's coefficients, or those whose electrons' and atoms' parts largely cancel, can be much further off."}, "notes": ["The coefficients are the independent ones of one domain, in Voigt's notation, with x along a and y in the plane of a and b. e is for a held strain, and d for a free crystal. Both change sign in the inverted crystal.", "The remaining notes are on the crystal's structure and ground state.", "The gap in r²SCAN is typically 20 to 30% too narrow, by our tests."], "values": {"largest_longitudinal_e_C_per_m2": 0.82, "largest_longitudinal_d_pC_per_N": 5.2, "largest_shear_d_pC_per_N": 9.4, "size_of_hydrostatic_d_pC_per_N": 0.2, "largest_longitudinal_g_mV_m_per_N": 33.8, "largest_thickness_coupling_k2_percent": 1.7, "largest_shear_thickness_coupling_k2_percent": 3.7, "largest_clamped_film_e31f_C_per_m2": 0.94, "largest_harvesting_figure_GPa": 5.9, "e_C_per_m2": {"e15": 0.09, "e24": 0.54, "e31": 0.61, "e32": 0.28, "e33": -0.82}, "d_pC_per_N": {"d15": 1.4, "d24": 9.4, "d31": 4.3, "d32": 1.1, "d33": -5.2}, "elastic_constants_GPa": {"C11": 242, "C12": 124, "C13": 107, "C22": 245, "C23": 101, "C33": 267, "C44": 57.5, "C55": 64.6, "C66": 65.8}}, "structure": {"cell": {"a": 6.428, "b": 5.511, "c": 5.2}, "sites": [["Mg", "2a", 0, 0.1554, 0], ["Zn", "4b", 0.2466, 0.3306, 0.4927], ["Cr", "2a", 0, 0.8231, 0.4938], ["N", "2a", 0, 0.1247, 0.5963], ["N", "2a", 0, 0.8127, 0.1623], ["N", "4b", 0.223, 0.6769, 0.6069]], "relaxed_in": "r²SCAN", "starting_structure": "a calculated one from the Alexandria database"}, "ground_state": {"method": "r²SCAN", "program": "dft", "energy_above_hull_meV_per_atom": 0, "magnetic_order": "none"}, "notes_on_the_results": {"notes": ["The longitudinal e is largest in size along c, at −0.82 C/m². Of that, +1.30 comes from the electrons with the atoms held, and −2.12 from the atoms' shifts.", "A plate's most nearly longitudinal thickness vibration has a coupling k² of up to 1.7%, with the plate's normal along c. Along it, the static permittivity with the cell held is 16.7, and the stiffness against stretching is 267 GPa. A shear thickness vibration's k² is up to 3.7%, with the normal along b. Its motion is along (x, y, z) = (0.00, 0.00, 1.00), with an e of 0.54 C/m² in size and a stiffness at zero field of 57.5 GPa. The static permittivity along that normal is 15.1.", "In a film that its substrate holds in the plane, the transverse coefficient e₃₁,f, which is the charge on its faces for a stretch in the plane, is up to 0.94 C/m² in size, with the film's normal along c. With that normal, e₃₁,f is +0.94 C/m² for a stretch along (x, y, z) = (1.00, 0.00, 0.00), against +0.59 for one across that. Of the +0.94, −1.26 comes from the electrons with the atoms held, and +2.20 from the atoms' shifts. The harvesting figure e₃₁,f²/ε is up to 5.9 GPa, with the normal along c, where the film's relative permittivity is 16.9.", "In size, the largest longitudinal d is 5.2 pC/N, along c. The largest voltage coefficient g of a plate with electrodes on its faces, which is d over the free crystal's permittivity, both along its normal, is 33.8 mV m/N, along c. The largest shear coefficient of any cut is 9.4 pC/N in size, with the field along b, and the shear in a plane that contains the field. The hydrostatic coefficient, which is the polarisation that an equal pressure on all sides gives, is 0.2 pC/N in size. For a field along the polar axis, in whichever sense gives the larger result, the least of the three principal strain coefficients is −4.3 pC/N."]}, "run_times": {"this_property": ["r²SCAN DFPT Γ-point phonons, permittivity and Born charges with their ground state (16 atoms, 96 k-points, further k-points of its own for the field's response): 42 s on 16 vCPUs (AMD EPYC).", "r²SCAN single point with Berry-phase polarisation (16 atoms, 210 k-points): 33 s on 4 vCPUs (Intel Xeon).", "r²SCAN single point with Berry-phase polarisation, 6 runs (16 atoms, 210 k-points): 10 to 31 s each on 16 vCPUs, summing to 98 s.", "Together these used 40 vCPU-minutes."]}}